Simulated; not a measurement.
{"formula": "Ca2MnPuO6", "space_group": "R-3", "property": "magnetic ground state among collinear orders", "method": {"name": "r²SCAN+U (U = 1.7 eV on Mn)", "program": "dft", "known_error": "On oxides and halides with a U in our tests, it told rightly whether a magnet has a net moment or is an antiferromagnet in 158 of 184, missed measured ordered moments by 0.3 μB on average, and gave an order to 10 of 11 that really have none."}, "notes": ["The moments are spins alone, and a site's is that within a sphere whose radius is about 0.4 of its atom's shortest bond.", "The values with spin–orbit coupling rest on a further run, with no atom moved and the spins started along c. All the others leave it out. A small change in an actinide's spin doesn't show that the coupling matters little.", "A partly filled 5f shell has several states in r²SCAN, and a calculation can end in one that is up to 0.1 eV per atom above the lowest, with another gap and another ranking of the magnetic orders.", "The moments on plutonium are the spins alone, without the orbital moment, which opposes the spin and is usually as large or larger. The real moments on plutonium, and their order, may be quite different, or they may vanish.", "r²SCAN puts the filled 5f levels of plutonium too high and the empty ones too low, so the real gap may be much wider than r²SCAN's, as it was by 1.5 to 2 eV in our tests of three dioxides.", "With spin–orbit coupling a gap in r²SCAN+U is usually too narrow, so it needn't be nearer the real one than the gap without."], "caution": "Some of these results are doubtful; see the notes after them.", "structure": {"cell": {"a": 5.686, "c": 13.505}, "sites": [["Ca", "6c", 0, 0, 0.2332], ["Mn", "3a", 0, 0, 0], ["Pu", "3b", 0, 0, 0.5], ["O", "18f", 0.0309, 0.4233, 0.7495]], "relaxed_in": "r²SCAN+U (U = 1.7 eV on Mn)", "starting_structure": "a calculated one from the Alexandria database"}, "values": {"magnetic_order": "ferromagnetic", "kind_of_order_is_decided_in_this_method": true, "net_moment_μB_per_formula_unit": 7.0, "magnetisation_T": 0.65, "site_moments_μB": {"Mn": 2.89, "Pu": 3.4, "O": -0.05}, "with_spin_orbit": {"sizes_of_spin_moments_μB": {"Mn": 2.92, "Pu": 3.2}, "net_spin_moment_μB_per_formula_unit": 6.83}, "without_it_on_the_same_k_points": {"sizes_of_spin_moments_μB": {"Mn": 2.89, "Pu": 3.4}, "net_spin_moment_μB_per_formula_unit": 7.0}, "list_of_orders": [{"order": "parallel spins", "energy_meV_per_magnetic_atom": 0}, {"order": "spins opposed in 1/6 of the Mn–Pu pairs at 3.98 Å and 1/3 of the Mn–Mn pairs at 5.57 Å", "energy_meV_per_magnetic_atom": 13.3}, {"order": "spins opposed in 1/3 of the Mn–Pu pairs at 3.98 Å and 2/3 of the Mn–Mn pairs at 5.57 Å", "energy_meV_per_magnetic_atom": 23}, {"order": "Mn opposed to Pu (spins opposed in all of the Mn–Pu pairs at 3.98 Å and none of the Mn–Mn pairs at 5.57 Å)", "energy_meV_per_magnetic_atom": 112}]}, "ground_state": {"method": "r²SCAN+U", "program": "dft", "energy_above_hull_meV_per_atom": 91}, "notes_on_the_results": {"notes": ["By their coarse meshes of k-points, the list's energies can be several meV off.", "The pairs that O bridges at over 140° are Mn–O–Pu at 3.98 Å (150°).", "This is the lowest state found from seven collinear starts. The list's distances and energies, per Mn or Pu atom, are from rougher runs with fewer k-points, on the structure relaxed from parallel spins. With the two compared states relaxed and with the full k-points, the best other state of short period (spins opposed in 1/3 of the Mn–Pu pairs at 3.98 Å and 2/3 of Mn–Mn at 5.57 Å) lies 16.9 meV per Mn or Pu atom higher. An order that turns over less often, as with two layers up and two down, or unevenly, as with one spin in four, lies closer to parallel spins, at +11.5 meV per Mn or Pu atom with the full k-points, but isn't counted as the best other state. The list leaves out further states, from +44 up.", "A run that starts from free atoms' orbitals, with high parallel spins, ends instead in a metal. That lies 10 meV per atom above the lowest state that a search of the orbitals finds, with both on a starting guess that a learned potential had relaxed and DFT hadn't."]}}